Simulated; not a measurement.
{"material": "amorphous Si₆₀Al₄₀ oxynitride with 16% N", "family": "silicate glasses and oxynitrides", "design": {"base": "Al", "second": "Si", "second_percent": 60, "third": null, "third_percent": 0, "fourth": null, "fourth_percent": 0, "nitrogen": 16}, "nominal_atomic_percent": {"Al": 15.0, "N": 10.0, "O": 52.5, "Si": 22.5}, "method": "One cell of this glass, which learned potentials quenched from the melt and DFT then relaxed. One cell's values scatter about the glass's. Springs kept the hot anions from pairing. So fast a quench leaves more disorder than a real glass has, and the composition may really crystallise or unmix. VASP then calculated the cells in r²SCAN+rVV10 at one k-point, without spin. A cell counts as relaxed if no force is over 0.15 eV/Å. A learned potential proposes how the ions follow a strain or a field, and directions in which it slides are pinned. That can leave one cell's modulus a fifth too high. The moduli are Voigt's averages, an upper bound. Neighbours are counted within 1.32 times the cation's usual distance to its three nearest anions, and their means are over the cations. The mean bond length averages each kind of bond's median. The formation energy is from the elements' crystals and molecules, whose runs had their own cutoff and k-meshes, with no correction. The electrons' responses are plain r²SCAN's. The spectrum is of independent electrons on a finer mesh, with the empty bands raised by HSE06's shift. Tauc's line is fitted where α is 30,000 to 200,000 per cm, and no gap is given where it ends well below the cells' lowest transitions. The index is at 633 nm, from ε∞ in a finite field, with that spectrum's dispersion.", "check_against_measurements": {"summary": "Against measurements on dense films and bulk glasses of oxides and oxynitrides, this method's mean error, and its root-mean-square error in a change, were: density 1% low and 5% (45 cases); Young's modulus 18% low and 21% (29 cases); index 1% high and 3% (34 cases); dielectric constant κ 3% low and 37% (76 cases); Tauc gap 13% low and 23% (31 cases, and 1 with no value). Over amorphous materials of all sorts, they were 1% high and 2% for 50 bond lengths, and 1% high and 13% for 53 coordination numbers. No formation energy or thermal conductivity was compared.", "properties": {"density": {"bar": "met", "least_change_taken_as_resolved": "12%"}, "Young's modulus": {"bar": "missed, with an error in a change of 21% (23% among films), against a bar of 11% and 64% for predicting no change", "least_change_taken_as_resolved": "26%"}, "refractive index": {"bar": "missed, with an error in a change of 4.1% among films, against a bar of 3.5% and 19% for predicting no change", "least_change_taken_as_resolved": "7%"}, "dielectric constant κ": {"bar": "missed, with an error in a change of 37% (45% among films), against a bar of 15% and 90% for predicting no change", "least_change_taken_as_resolved": "57%"}, "Tauc gap": {"bar": "missed, with an error in a change of 23%, against a bar of 9% and 39% for predicting no change", "least_change_taken_as_resolved": "26%"}, "mean bond length": {"bar": "missed, with an error in a change of 2.7% among films, against a bar of 2% and 22% for predicting no change", "least_change_taken_as_resolved": "4%"}, "mean coordination number": {"bar": "missed, with an error in a change of 13% (15% among films), against a bar of 10% and 69% for predicting no change", "least_change_taken_as_resolved": "17%"}}}, "atoms_in_the_cell": {"Al": 14, "N": 10, "O": 50, "Si": 22}, "density_g_per_cm3": 2.732, "youngs_modulus_gpa": 129.333, "mean_coordination": 4.083, "mean_bond_length_angstrom": 1.719, "formation_energy_ev_per_atom": -2.661, "static_dielectric_constant": 6.044, "refractive_index": 1.646, "tauc_gap_ev": 5.633, "bulk_modulus_gpa": 85.799, "shear_modulus_gpa": 51.784, "electronic_dielectric_constant": 2.668, "hse06_gap_between_levels_at_gamma_ev": 4.86, "failures": [], "structure_from_the_learned_potential": {"cubic_cell_side_angstrom": 10.567, "positions_angstrom": {"Al": [[4.452, 8.752, 5.504], [3.798, 3.571, 0.625], [7.121, 3.591, 6.686], [6.706, 10.378, 3.835], [1.739, 8.801, 3.344], [2.179, 1.573, 7.299], [7.394, 1.261, 9.462], [0.577, 10.245, 5.69], [7.336, 3.524, 1.221], [8.445, 4.179, 4.413], [9.713, 2.794, 9.758], [1.997, 5.925, 1.388], [5.379, 1.946, 7.781], [1.957, 9.572, 0.436]], "N": [[9.394, 7.319, 2.02], [1.345, 10.453, 7.705], [3.859, 4.333, 9.505], [1.345, 5.467, 8.842], [7.262, 1.693, 7.568], [3.26, 10.038, 9.732], [2.861, 4.451, 1.852], [0.88, 8.09, 10.457], [7.649, 9.461, 2.637], [2.396, 3.524, 4.508]], "O": [[1.003, 0.294, 1.034], [9.869, 6.5, 7.502], [4.789, 3.426, 3.118], [5.974, 3.003, 5.434], [8.045, 7.791, 6.347], [7.985, 2.702, 10.376], [0.801, 10.009, 3.992], [7.528, 0.19, 5.288], [1.79, 7.031, 2.896], [4.966, 9.727, 3.971], [4.844, 0.076, 1.344], [8.525, 2.819, 5.606], [1.699, 2.814, 8.457], [2.999, 4.466, 6.941], [3.208, 1.067, 3.472], [2.931, 6.668, 0.116], [9.477, 4.094, 8.612], [6.173, 1.321, 3.227], [3.875, 9.513, 6.942], [9.151, 1.071, 1.937], [1.507, 1.333, 5.59], [6.83, 7.231, 1.29], [3.882, 5.721, 4.027], [7.502, 5.204, 5.7], [0.017, 8.589, 5.977], [9.63, 4.906, 3.433], [2.405, 7.891, 8.269], [3.867, 1.66, 7.141], [1.638, 6.034, 5.326], [5.725, 3.83, 0.476], [9.563, 1.086, 9.124], [5.6, 7.446, 5.671], [8.256, 5.079, 1.07], [9.378, 9.457, 0.539], [6.507, 5.806, 9.607], [0.084, 2.751, 0.616], [9.461, 9.116, 8.215], [2.949, 8.215, 4.675], [7.291, 0.158, 0.201], [5.981, 3.79, 8.077], [7.323, 3.557, 3.103], [9.715, 0.596, 6.598], [8.817, 7.079, 10.019], [7.434, 6.976, 3.861], [3.459, 1.921, 0.385], [5.482, 1.223, 9.42], [0.349, 5.46, 1.077], [0.391, 4.259, 6.511], [0.729, 2.03, 3.065], [2.872, 9.37, 2.134]], "Si": [[8.222, 1.253, 6.235], [1.939, 1.91, 4.104], [2.809, 9.471, 8.171], [9.859, 7.953, 0.419], [2.525, 4.238, 8.502], [7.808, 7.809, 2.516], [10.224, 10.551, 8.142], [7.084, 6.871, 5.446], [7.549, 6.362, 0.137], [4.025, 10.449, 2.714], [8.326, 10.359, 1.347], [1.841, 4.494, 5.807], [2.632, 6.675, 4.284], [1.863, 6.997, 9.516], [4.28, 0.646, 10.448], [9.664, 5.638, 2.01], [10.524, 5.09, 7.9], [0.159, 1.509, 1.631], [6.019, 2.757, 3.857], [9.527, 7.984, 6.994], [5.505, 4.52, 9.484], [3.447, 4.263, 3.365]]}}, "structure_relaxed_by_dft": {"cubic_cell_side_angstrom": 10.557, "positions_angstrom": {"Al": [[4.446, 8.743, 5.492], [3.809, 3.556, 0.636], [7.126, 3.596, 6.688], [6.698, 10.363, 3.844], [1.714, 8.79, 3.325], [2.18, 1.566, 7.296], [7.393, 1.264, 9.455], [0.567, 10.23, 5.674], [7.335, 3.523, 1.227], [8.449, 4.175, 4.411], [9.701, 2.793, 9.745], [2.009, 5.915, 1.384], [5.379, 1.958, 7.771], [1.953, 9.569, 0.427]], "N": [[9.393, 7.314, 2.024], [1.344, 10.437, 7.704], [3.852, 4.327, 9.507], [1.332, 5.462, 8.834], [7.262, 1.701, 7.57], [3.268, 10.016, 9.721], [2.864, 4.442, 1.853], [0.87, 8.101, 10.43], [7.649, 9.453, 2.647], [2.399, 3.517, 4.511]], "O": [[1.004, 0.3, 1.035], [9.84, 6.491, 7.491], [4.783, 3.405, 3.119], [5.974, 3.005, 5.44], [8.028, 7.792, 6.333], [7.981, 2.707, 10.367], [0.769, 9.998, 3.971], [7.512, 0.179, 5.303], [1.796, 7.021, 2.882], [4.957, 9.713, 3.964], [4.846, 0.07, 1.341], [8.522, 2.814, 5.598], [1.69, 2.809, 8.443], [2.998, 4.48, 6.943], [3.21, 1.064, 3.469], [2.926, 6.675, 0.111], [9.455, 4.082, 8.591], [6.184, 1.317, 3.227], [3.865, 9.505, 6.925], [9.139, 1.086, 1.946], [1.52, 1.307, 5.587], [6.825, 7.226, 1.295], [3.891, 5.718, 4.021], [7.498, 5.197, 5.698], [0.018, 8.575, 5.965], [9.637, 4.888, 3.426], [2.393, 7.881, 8.25], [3.867, 1.662, 7.132], [1.643, 6.035, 5.318], [5.722, 3.814, 0.483], [9.555, 1.089, 9.116], [5.58, 7.427, 5.667], [8.259, 5.075, 1.069], [9.364, 9.458, 0.549], [6.499, 5.795, 9.605], [0.085, 2.757, 0.613], [9.441, 9.111, 8.202], [2.94, 8.221, 4.658], [7.277, 0.167, 0.206], [5.972, 3.791, 8.066], [7.321, 3.561, 3.104], [9.714, 0.599, 6.591], [8.81, 7.078, 10.011], [7.424, 6.956, 3.856], [3.451, 1.91, 0.392], [5.476, 1.227, 9.409], [0.361, 5.462, 1.065], [0.384, 4.257, 6.494], [0.728, 2.028, 3.07], [2.861, 9.361, 2.123]], "Si": [[8.215, 1.25, 6.239], [1.943, 1.907, 4.106], [2.803, 9.458, 8.16], [9.848, 7.954, 0.423], [2.52, 4.236, 8.503], [7.807, 7.803, 2.52], [10.22, 10.539, 8.137], [7.071, 6.858, 5.44], [7.544, 6.357, 0.139], [4.02, 10.432, 2.707], [8.31, 10.357, 1.358], [1.843, 4.494, 5.803], [2.638, 6.674, 4.274], [1.851, 6.992, 9.501], [4.28, 0.642, 10.434], [9.671, 5.633, 2.008], [10.505, 5.086, 7.887], [0.159, 1.514, 1.631], [6.02, 2.753, 3.861], [9.51, 7.976, 6.983], [5.496, 4.51, 9.478], [3.449, 4.256, 3.364]]}}, "run_times": ["melt and quench on the learned potential PET-MAD-S 1.6 (with VASP's single points, to correct its pressure), 6 runs (96 to 104 atoms): 4,026 to 6,298 s each on 4 vCPUs (AMD EPYC, Intel Xeon).", "r²SCAN+rVV10 relaxation in VASP, 6 runs (96 to 104 atoms): 222 to 631 s each on 16 vCPUs (AMD EPYC, Intel Xeon).", "r²SCAN response to a field in VASP, 4 runs (96 to 104 atoms): 626 to 1,413 s each on 16 vCPUs (AMD EPYC, Intel Xeon).", "r²SCAN+rVV10 force constants in VASP, 4 runs (96 to 104 atoms): 410 to 995 s each on 16 vCPUs (AMD EPYC).", "r²SCAN+rVV10 elastic constants in VASP, 6 runs (96 to 104 atoms): 645 to 1,314 s each on 16 vCPUs (AMD EPYC).", "HSE06 levels in VASP, 4 runs (96 to 104 atoms): 70 to 163 s each on 16 vCPUs (AMD EPYC, Intel Xeon).", "r²SCAN optical spectrum in VASP, 4 runs (96 to 104 atoms): 363 to 518 s each on 16 vCPUs (AMD EPYC)."]}